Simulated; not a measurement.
{"series": "Guests on Bi's site in SrBi2Ta2O9 (Cmc2_1)", "what_changes": "the guest", "about": "These values are gathered from the members' own records, and the series may have further members that aren't given here. A pair of members is compared in the methods that have both. The methods disagree on it if two put it in opposite orders, each by more than any stated margin, and it's otherwise too close to tell if one is within that margin. Signs are counted likewise. A percentage is null where the mean size is within the margin. Agreement between methods doesn't show that they're right.", "quantities": [{"quantity": "the donor level, at which it stops being positive, in eV below the conduction-band bottom", "methods_and_checks": ["Each member is one guest atom in a supercell at one k-point, corrected for the cell's size, and usually by a larger cell in r²SCAN, which in narrow gaps has four. With VASP its structures were searched for in PBEsol and relaxed in r²SCAN, with rVV10 where that is named. The hybrids HSE06 and DD-RSH-CAM, in our DFT code, start mainly from those and from each other's, and r²SCAN's levels are set against HSE06's band edges, so the three aren't independent. Spin–orbit coupling is left out. Where an element has several sites, members may be on different ones. A value that isn't settled is left out, and the members' own records have further doubts. On 104 measured levels r²SCAN was 14% of the gap off on average, which passed our mark. It missed on 3d metals on a site and in Ge. On 105 measured levels HSE06 was 13% of the gap off on average, which passed our mark. It missed on 3d metals on a site, on interstitials and in Ge. On 98 measured levels DD-RSH-CAM was 16% of the gap off on average, which passed our mark. It missed on 3d metals on a site, on interstitials, in Ge, on single acceptors, on interstitial hydrogen and on 3d metals. The tests of the method as it's run here weren't blind: the calculation, and our rules for which values count, were refined after results on those cases had been seen, though nothing was fitted to them. In earlier blind tests against measurement, all three passed our mark on hydrogen and missed it on single donors, and r²SCAN passed it on 3d metals and missed it on single acceptors. A level in the gap is never negative, so the tally of signs says nothing here."], "members": [{"member": "Li", "note": "It is (+2/−2) in r²SCAN. It isn't settled in HSE06 and DD-RSH-CAM.", "r²SCAN": 2.63}, {"member": "Be", "note": "It is (+3/−1) in r²SCAN and HSE06. It is (+2/−1) in DD-RSH-CAM.", "r²SCAN": 2.67, "HSE06": 2.56, "DD-RSH-CAM": 2.75}, {"member": "C", "note": "It is (+1/−1) in r²SCAN and DD-RSH-CAM. A hydrogen-like model gives it in HSE06.", "r²SCAN": 0.01, "HSE06": 0.0, "DD-RSH-CAM": 0.04}, {"member": "Mg", "note": "It is (+1/−1) in r²SCAN and HSE06. It isn't settled in DD-RSH-CAM.", "r²SCAN": 2.76, "HSE06": 2.67}, {"member": "Si", "note": "A hydrogen-like model gives it in each method.", "r²SCAN": 0.0, "HSE06": 0.0, "DD-RSH-CAM": 0.0}, {"member": "P", "note": "It is (+2/0) in each method.", "r²SCAN": 0.92, "HSE06": 0.85, "DD-RSH-CAM": 1.06}, {"member": "Ca", "note": "It is (+1/−1) in each method. It rests on an O–O bond that is hardly bound to the guest, if at all, in HSE06 and DD-RSH-CAM.", "r²SCAN": 2.9, "HSE06": 2.8, "DD-RSH-CAM": 3.0}, {"member": "Cr", "note": "It is (+3/0) in r²SCAN and HSE06. It isn't settled in DD-RSH-CAM.", "r²SCAN": 1.89, "HSE06": 2.23}, {"member": "Mn", "note": "It isn't settled in DD-RSH-CAM.", "r²SCAN": 2.27, "HSE06": 2.77}, {"member": "Cu", "note": "It is (+3/0) in r²SCAN and HSE06. It isn't settled in DD-RSH-CAM.", "r²SCAN": 2.88, "HSE06": 2.77}, {"member": "Zn", "note": "It is (+2/−1) in r²SCAN and HSE06. It isn't settled in DD-RSH-CAM.", "r²SCAN": 2.76, "HSE06": 2.65}, {"member": "Ga", "note": "None is counted, though there may be one, in each method."}, {"member": "Y", "note": "It is (+4/0) in r²SCAN. It isn't settled in HSE06 and DD-RSH-CAM.", "r²SCAN": 2.93}, {"member": "Mo", "note": "It is (+2/0) in DD-RSH-CAM. It isn't settled in r²SCAN.", "HSE06": 0.99, "DD-RSH-CAM": 1.47}, {"member": "Ru", "note": "It isn't settled in DD-RSH-CAM.", "r²SCAN": 1.36, "HSE06": 1.56}, {"member": "Ag", "note": "It is (+2/0) in r²SCAN and HSE06. It isn't settled in DD-RSH-CAM.", "r²SCAN": 2.88, "HSE06": 2.77}, {"member": "In", "note": "None is counted, though there may be one, in each method."}, {"member": "Sn", "note": "It is (+1/−1) in each method.", "r²SCAN": 1.36, "HSE06": 1.27, "DD-RSH-CAM": 1.44}, {"member": "Ba", "note": "It is (+2/−1) in HSE06 and DD-RSH-CAM. It isn't settled in r²SCAN.", "HSE06": 2.69, "DD-RSH-CAM": 2.84}, {"member": "La", "note": "It is (+2/0) in r²SCAN and HSE06. It isn't settled in DD-RSH-CAM.", "r²SCAN": 2.87, "HSE06": 2.76}, {"member": "Er", "note": "It is (+4/0) in r²SCAN. None is counted, though there may be one, in HSE06. It isn't settled in DD-RSH-CAM. Its 4f electrons are held in the core.", "r²SCAN": 2.94}, {"member": "Hf", "note": "A hydrogen-like model gives it in each method.", "r²SCAN": 0.0, "HSE06": 0.0, "DD-RSH-CAM": 0.0}, {"member": "Ir", "note": "It isn't settled in DD-RSH-CAM.", "r²SCAN": 1.78, "HSE06": 1.92}, {"member": "Au", "note": "It is (+3/0) in r²SCAN. It is (+2/0) in HSE06. It isn't settled in DD-RSH-CAM.", "r²SCAN": 2.88, "HSE06": 2.79}, {"member": "Pb", "note": "It is (+1/−1) in each method.", "r²SCAN": 2.55, "HSE06": 2.55, "DD-RSH-CAM": 2.76}], "agreement": {"margin": 0.05, "all methods": {"on_each_member's_sign": {"agree": 17, "disagree": 0, "too_close_to_tell": 3}, "on_each_pair's_order": {"agree": 144, "disagree": 4, "too_close_to_tell": 22}}, "HSE06 against r²SCAN": {"on_each_member's_sign": {"agree": 15, "disagree": 0, "too_close_to_tell": 3}, "on_each_pair's_order": {"agree": 128, "disagree": 4, "too_close_to_tell": 21}, "mean_difference": 0.01, "mean_absolute_difference_as_percent_of_the_mean_size": 6.3, "mean_absolute_difference_in_changes_between_members_as_percent_of_their_mean_size": 14.4}, "DD-RSH-CAM against r²SCAN": {"on_each_member's_sign": {"agree": 5, "disagree": 0, "too_close_to_tell": 3}, "on_each_pair's_order": {"agree": 24, "disagree": 0, "too_close_to_tell": 4}, "mean_difference": 0.08, "mean_absolute_difference_as_percent_of_the_mean_size": 6.1, "mean_absolute_difference_in_changes_between_members_as_percent_of_their_mean_size": 5.7}}}, {"quantity": "the acceptor level, at which it turns negative, in eV above the valence-band top", "methods_and_checks": ["Each member is one guest atom in a supercell at one k-point, corrected for the cell's size, and usually by a larger cell in r²SCAN, which in narrow gaps has four. With VASP its structures were searched for in PBEsol and relaxed in r²SCAN, with rVV10 where that is named. The hybrids HSE06 and DD-RSH-CAM, in our DFT code, start mainly from those and from each other's, and r²SCAN's levels are set against HSE06's band edges, so the three aren't independent. Spin–orbit coupling is left out. Where an element has several sites, members may be on different ones. A value that isn't settled is left out, and the members' own records have further doubts. On 104 measured levels r²SCAN was 14% of the gap off on average, which passed our mark. It missed on 3d metals on a site and in Ge. On 105 measured levels HSE06 was 13% of the gap off on average, which passed our mark. It missed on 3d metals on a site, on interstitials and in Ge. On 98 measured levels DD-RSH-CAM was 16% of the gap off on average, which passed our mark. It missed on 3d metals on a site, on interstitials, in Ge, on single acceptors, on interstitial hydrogen and on 3d metals. The tests of the method as it's run here weren't blind: the calculation, and our rules for which values count, were refined after results on those cases had been seen, though nothing was fitted to them. In earlier blind tests against measurement, all three passed our mark on hydrogen and missed it on single donors, and r²SCAN passed it on 3d metals and missed it on single acceptors. A level in the gap is never negative, so the tally of signs says nothing here."], "members": [{"member": "Li", "note": "It is (+2/−2) in r²SCAN. It isn't settled in HSE06 and DD-RSH-CAM.", "r²SCAN": 1.14}, {"member": "Be", "note": "It is (+3/−1) in r²SCAN and HSE06. It is (+2/−1) in DD-RSH-CAM.", "r²SCAN": 1.1, "HSE06": 1.2, "DD-RSH-CAM": 1.69}, {"member": "C", "note": "It is (+1/−1) in r²SCAN and DD-RSH-CAM. None was found in HSE06.", "r²SCAN": 3.76, "DD-RSH-CAM": 4.39}, {"member": "Mg", "note": "It is (+1/−1) in r²SCAN and HSE06. It isn't settled in DD-RSH-CAM.", "r²SCAN": 1.01, "HSE06": 1.09}, {"member": "Si", "note": "None was found in each method."}, {"member": "P", "note": "None is counted, though there may be one, in each method."}, {"member": "Ca", "note": "It is (+1/−1) in each method. It rests on an O–O bond that is hardly bound to the guest, if at all, in HSE06 and DD-RSH-CAM.", "r²SCAN": 0.87, "HSE06": 0.96, "DD-RSH-CAM": 1.43}, {"member": "Cr", "note": "It isn't settled in DD-RSH-CAM.", "r²SCAN": 3.13, "HSE06": 2.93}, {"member": "Mn", "note": "It isn't settled in DD-RSH-CAM.", "r²SCAN": 2.82, "HSE06": 2.45}, {"member": "Cu", "note": "It isn't settled in DD-RSH-CAM.", "r²SCAN": 1.6, "HSE06": 1.12}, {"member": "Zn", "note": "It is (+2/−1) in r²SCAN and HSE06. It isn't settled in DD-RSH-CAM.", "r²SCAN": 1.0, "HSE06": 1.11}, {"member": "Ga", "note": "It is (0/−2) in each method.", "r²SCAN": 3.58, "HSE06": 3.63, "DD-RSH-CAM": 4.19}, {"member": "Y", "note": "None is counted, though there may be one, in r²SCAN. It isn't settled in HSE06 and DD-RSH-CAM."}, {"member": "Nb", "note": "None is counted, though there may be one, in r²SCAN and DD-RSH-CAM. It isn't settled in HSE06."}, {"member": "Mo", "note": "None was found in HSE06. None is counted, though there may be one, in r²SCAN and DD-RSH-CAM."}, {"member": "Ru", "note": "It isn't settled in DD-RSH-CAM.", "r²SCAN": 3.08, "HSE06": 2.98}, {"member": "Ag", "note": "It is (0/−2) in r²SCAN and HSE06. It isn't settled in DD-RSH-CAM.", "r²SCAN": 1.67, "HSE06": 1.41}, {"member": "In", "note": "It is (0/−2) in each method.", "r²SCAN": 3.36, "HSE06": 3.36, "DD-RSH-CAM": 3.86}, {"member": "Sn", "note": "It is (+1/−1) in each method.", "r²SCAN": 2.41, "HSE06": 2.48, "DD-RSH-CAM": 2.99}, {"member": "Ba", "note": "It is (+2/−1) in HSE06 and DD-RSH-CAM. It isn't settled in r²SCAN.", "HSE06": 1.07, "DD-RSH-CAM": 1.59}, {"member": "La", "note": "None is counted, though there may be one, in r²SCAN and HSE06. It isn't settled in DD-RSH-CAM."}, {"member": "Er", "note": "None is counted, though there may be one, in r²SCAN and HSE06. It isn't settled in DD-RSH-CAM. Its 4f electrons are held in the core."}, {"member": "Hf", "note": "None is counted, though there may be one, in each method."}, {"member": "Ir", "note": "It isn't settled in DD-RSH-CAM.", "r²SCAN": 3.13, "HSE06": 3.14}, {"member": "Au", "note": "It is (0/−2) in r²SCAN and HSE06. It isn't settled in DD-RSH-CAM.", "r²SCAN": 2.57, "HSE06": 2.49}, {"member": "Pb", "note": "It is (+1/−1) in each method.", "r²SCAN": 1.22, "HSE06": 1.21, "DD-RSH-CAM": 1.68}], "agreement": {"margin": 0.05, "all methods": {"on_each_member's_sign": {"agree": 17, "disagree": 0}, "on_each_pair's_order": {"agree": 105, "disagree": 2, "too_close_to_tell": 10}}, "HSE06 against r²SCAN": {"on_each_member's_sign": {"agree": 15, "disagree": 0}, "on_each_pair's_order": {"agree": 93, "disagree": 2, "too_close_to_tell": 10}, "mean_difference": -0.066, "mean_absolute_difference_as_percent_of_the_mean_size": 6.2, "mean_absolute_difference_in_changes_between_members_as_percent_of_their_mean_size": 17.5}, "DD-RSH-CAM against r²SCAN": {"on_each_member's_sign": {"agree": 7, "disagree": 0}, "on_each_pair's_order": {"agree": 20, "disagree": 0, "too_close_to_tell": 1}, "mean_difference": 0.561, "mean_absolute_difference_as_percent_of_the_mean_size": 24.1, "mean_absolute_difference_in_changes_between_members_as_percent_of_their_mean_size": 4.8}}}, {"quantity": "formation energy from the elements at 0 K, with the Fermi level in mid-gap, in eV", "methods_and_checks": ["The guest comes from its element at 0 K, and any atom that it replaces returns to its own, so no compound limits their chemical potentials. The Fermi level is in the middle of HSE06's gap, and each method has its own lowest charge there. The elements have r²SCAN's structures and magnetic orders in each method, but for weak moments and moves worth under 0.05 eV, and any change that r²SCAN found in a larger supercell is added in each. Unless it's noted otherwise, the r²SCAN and rev-vdW-DF2 values are VASP's, shifted by our DFT code's difference from it on single points in r²SCAN. The HSE06 value comes from the same code and supercells as its levels, with no dispersion forces. The rev-vdW-DF2 value comes from single points in VASP on r²SCAN's structures and spins, at each charge within 0.5 eV of the lowest in r²SCAN. HSE06's and rev-vdW-DF2's formation energies haven't been checked against measurements."], "members": [{"member": "Li", "r²SCAN": 0.27, "HSE06": 0.05, "rev-vdW-DF2": 0.38}, {"member": "Be", "r²SCAN": -1.05, "HSE06": -1.38, "rev-vdW-DF2": -0.79}, {"member": "C", "note": "The shift of VASP's values is 0.33 eV downwards.", "r²SCAN": 0.93, "HSE06": 0.29, "rev-vdW-DF2": 1.19}, {"member": "Na", "r²SCAN": 0.34, "HSE06": 0.23, "rev-vdW-DF2": 0.55}, {"member": "Mg", "r²SCAN": -1.85, "HSE06": -2.02, "rev-vdW-DF2": -1.63}, {"member": "Si", "r²SCAN": -3.48, "HSE06": -3.91, "rev-vdW-DF2": -2.88}, {"member": "P", "r²SCAN": -2.42, "HSE06": -3.11, "rev-vdW-DF2": -1.59}, {"member": "K", "r²SCAN": 0.12, "HSE06": 0.17, "rev-vdW-DF2": 0.22}, {"member": "Ca", "r²SCAN": -3.51, "HSE06": -3.53, "rev-vdW-DF2": -3.31}, {"member": "Cr", "note": "The charge in mid-gap is 0 in r²SCAN, 0 in HSE06, +3 in rev-vdW-DF2. HSE06's value rests on elemental Cr, and a hybrid is poorly suited to a magnetic metal.", "r²SCAN": -1.07, "HSE06": -1.52, "rev-vdW-DF2": -1.11}, {"member": "Cu", "r²SCAN": 2.47, "HSE06": 1.97, "rev-vdW-DF2": 2.78}, {"member": "Zn", "r²SCAN": 0.97, "HSE06": 0.69, "rev-vdW-DF2": 1.21}, {"member": "Ga", "r²SCAN": -0.44, "HSE06": -0.7, "rev-vdW-DF2": -0.11}, {"member": "Y", "r²SCAN": -5.95, "rev-vdW-DF2": -5.56}, {"member": "Nb", "note": "HSE06's value rests on elemental Nb, and a hybrid is poorly suited to a metal with partly filled d bands.", "r²SCAN": -4.6, "HSE06": -4.97, "rev-vdW-DF2": -4.15}, {"member": "Mo", "note": "HSE06's value rests on elemental Mo, and a hybrid is poorly suited to a metal with partly filled d bands.", "r²SCAN": -2.2, "HSE06": -2.2, "rev-vdW-DF2": -1.85}, {"member": "Ru", "note": "The charge in mid-gap is +2 in r²SCAN, +1 in HSE06, +2 in rev-vdW-DF2. HSE06's value rests on elemental Ru, and a hybrid is poorly suited to a metal with partly filled d bands. The shift of VASP's values is 0.24 eV downwards.", "r²SCAN": 2.21, "HSE06": 1.86, "rev-vdW-DF2": 2.78}, {"member": "Ag", "r²SCAN": 3.56, "HSE06": 3.32, "rev-vdW-DF2": 3.69}, {"member": "Cd", "r²SCAN": 1.08, "HSE06": 1.03, "rev-vdW-DF2": 1.37}, {"member": "In", "r²SCAN": -0.18, "HSE06": -0.17, "rev-vdW-DF2": 0.21}, {"member": "Sn", "r²SCAN": -0.14, "HSE06": -0.33, "rev-vdW-DF2": 0.05}, {"member": "Ba", "HSE06": -3.52}, {"member": "La", "note": "HSE06's value rests on elemental La, and a hybrid is poorly suited to a metal with partly filled d bands.", "r²SCAN": -6.15, "HSE06": -6.18, "rev-vdW-DF2": -5.75}, {"member": "Er", "note": "The shift of VASP's values is 0.23 eV upwards. The 4f electrons of Er are held in the core, in the metal too, which may move all these values alike by some tenths of an eV. Its 4f electrons are held in the core.", "r²SCAN": -5.76, "HSE06": -5.88, "rev-vdW-DF2": -5.3}, {"member": "Hf", "note": "HSE06's value rests on elemental Hf, and a hybrid is poorly suited to a metal with partly filled d bands.", "r²SCAN": -6.27, "HSE06": -6.42, "rev-vdW-DF2": -5.76}, {"member": "Ir", "note": "The charge in mid-gap is +1 in r²SCAN, 0 in HSE06, +1 in rev-vdW-DF2. HSE06's value rests on elemental Ir, and a hybrid is poorly suited to a metal with partly filled d bands. The shift of VASP's values is 0.21 eV downwards.", "r²SCAN": 3.53, "HSE06": 3.14, "rev-vdW-DF2": 3.83}, {"member": "Au", "r²SCAN": 3.88, "HSE06": 3.8, "rev-vdW-DF2": 3.91}, {"member": "Pb", "r²SCAN": 0.57, "HSE06": 0.68, "rev-vdW-DF2": 0.66}], "agreement": {"margin": 0.1, "all methods": {"on_each_member's_sign": {"agree": 24, "disagree": 1, "too_close_to_tell": 2}, "on_each_pair's_order": {"agree": 334, "disagree": 5, "too_close_to_tell": 12}}, "HSE06 against r²SCAN": {"on_each_member's_sign": {"agree": 25, "disagree": 0, "too_close_to_tell": 1}, "on_each_pair's_order": {"agree": 314, "disagree": 2, "too_close_to_tell": 9}, "mean_difference": -0.227, "mean_absolute_difference_as_percent_of_the_mean_size": 10.6, "mean_absolute_difference_in_changes_between_members_as_percent_of_their_mean_size": 7.2}, "rev-vdW-DF2 against r²SCAN": {"on_each_member's_sign": {"agree": 25, "disagree": 1, "too_close_to_tell": 1}, "on_each_pair's_order": {"agree": 339, "disagree": 1, "too_close_to_tell": 11}, "mean_difference": 0.303, "mean_absolute_difference_as_percent_of_the_mean_size": 12.7, "mean_absolute_difference_in_changes_between_members_as_percent_of_their_mean_size": 6.1}}}, {"quantity": "its charge with the Fermi level in mid-gap", "methods_and_checks": ["Each member is one guest atom in a supercell at one k-point, corrected for the cell's size, and usually by a larger cell in r²SCAN, which in narrow gaps has four. With VASP its structures were searched for in PBEsol and relaxed in r²SCAN, with rVV10 where that is named. The hybrids HSE06 and DD-RSH-CAM, in our DFT code, start mainly from those and from each other's, and r²SCAN's levels are set against HSE06's band edges, so the three aren't independent. Spin–orbit coupling is left out. Where an element has several sites, members may be on different ones. A value that isn't settled is left out, and the members' own records have further doubts. On 104 measured levels r²SCAN was 14% of the gap off on average, which passed our mark. It missed on 3d metals on a site and in Ge. On 105 measured levels HSE06 was 13% of the gap off on average, which passed our mark. It missed on 3d metals on a site, on interstitials and in Ge. On 98 measured levels DD-RSH-CAM was 16% of the gap off on average, which passed our mark. It missed on 3d metals on a site, on interstitials, in Ge, on single acceptors, on interstitial hydrogen and on 3d metals. The tests of the method as it's run here weren't blind: the calculation, and our rules for which values count, were refined after results on those cases had been seen, though nothing was fitted to them. In earlier blind tests against measurement, all three passed our mark on hydrogen and missed it on single donors, and r²SCAN passed it on 3d metals and missed it on single acceptors. In the tallies, a charge of 0 or two equal charges count as too close to tell."], "members": [{"member": "Li", "r²SCAN": -2.0, "HSE06": -2.0, "DD-RSH-CAM": -2.0}, {"member": "Be", "r²SCAN": -1.0, "HSE06": -1.0, "DD-RSH-CAM": -1.0}, {"member": "C", "r²SCAN": 1.0, "HSE06": 1.0, "DD-RSH-CAM": 1.0}, {"member": "Na", "r²SCAN": -2.0, "HSE06": -2.0, "DD-RSH-CAM": -2.0}, {"member": "Mg", "r²SCAN": -1.0, "HSE06": -1.0}, {"member": "Si", "r²SCAN": 1.0, "HSE06": 1.0, "DD-RSH-CAM": 1.0}, {"member": "P", "r²SCAN": 2.0, "HSE06": 2.0, "DD-RSH-CAM": 2.0}, {"member": "K", "r²SCAN": -2.0, "HSE06": -2.0, "DD-RSH-CAM": -2.0}, {"member": "Ca", "r²SCAN": -1.0, "HSE06": -1.0, "DD-RSH-CAM": -1.0}, {"member": "Cr", "r²SCAN": 0.0, "HSE06": 0.0}, {"member": "Cu", "r²SCAN": -1.0, "HSE06": -1.0}, {"member": "Zn", "r²SCAN": -1.0, "HSE06": -1.0}, {"member": "Ga", "r²SCAN": 0.0, "HSE06": 0.0, "DD-RSH-CAM": 0.0}, {"member": "Y", "r²SCAN": 0.0}, {"member": "Nb", "r²SCAN": 2.0, "HSE06": 2.0, "DD-RSH-CAM": 2.0}, {"member": "Mo", "r²SCAN": 3.0, "HSE06": 3.0, "DD-RSH-CAM": 3.0}, {"member": "Ru", "r²SCAN": 2.0, "HSE06": 1.0}, {"member": "Ag", "r²SCAN": -2.0, "HSE06": -2.0}, {"member": "Cd", "r²SCAN": -1.0, "HSE06": -1.0, "DD-RSH-CAM": -1.0}, {"member": "In", "r²SCAN": 0.0, "HSE06": 0.0, "DD-RSH-CAM": 0.0}, {"member": "Sn", "r²SCAN": 1.0, "HSE06": 1.0, "DD-RSH-CAM": 1.0}, {"member": "Ba", "HSE06": -1.0, "DD-RSH-CAM": -1.0}, {"member": "La", "r²SCAN": 0.0, "HSE06": 0.0}, {"member": "Er", "note": "Its 4f electrons are held in the core.", "r²SCAN": 0.0, "HSE06": 0.0}, {"member": "Hf", "r²SCAN": 1.0, "HSE06": 1.0, "DD-RSH-CAM": 1.0}, {"member": "Ir", "r²SCAN": 1.0, "HSE06": 0.0}, {"member": "Au", "r²SCAN": 0.0, "HSE06": 0.0}, {"member": "Pb", "r²SCAN": -1.0, "HSE06": -1.0, "DD-RSH-CAM": -1.0}], "agreement": {"all methods": {"on_each_member's_sign": {"agree": 20, "disagree": 0, "too_close_to_tell": 7}, "on_each_pair's_order": {"agree": 272, "disagree": 0, "too_close_to_tell": 69}}, "HSE06 against r²SCAN": {"on_each_member's_sign": {"agree": 19, "disagree": 0, "too_close_to_tell": 7}, "on_each_pair's_order": {"agree": 260, "disagree": 0, "too_close_to_tell": 65}, "mean_difference": -0.0769, "mean_absolute_difference_as_percent_of_the_mean_size": 6.9, "mean_absolute_difference_in_changes_between_members_as_percent_of_their_mean_size": 9.2}, "DD-RSH-CAM against r²SCAN": {"on_each_member's_sign": {"agree": 14, "disagree": 0, "too_close_to_tell": 2}, "on_each_pair's_order": {"agree": 103, "disagree": 0, "too_close_to_tell": 17}, "mean_difference": 0.0, "mean_absolute_difference_as_percent_of_the_mean_size": 0.0, "mean_absolute_difference_in_changes_between_members_as_percent_of_their_mean_size": 0.0}}}, {"quantity": "the distance from the guest to its nearest atom at that charge, in Å", "methods_and_checks": ["It is VASP's, in the first supercell, after a search in PBEsol, and wasn't checked against measurement. Each functional relaxes from the last one's structure, and stops once it's predicted to gain under 8 meV more (16 in r²SCAN, after its first step), so distances may be a few hundredths of an Å off its own minimum, or still the last one's."], "members": [{"member": "Li", "r²SCAN": 2.0}, {"member": "Be", "r²SCAN": 1.55}, {"member": "C", "r²SCAN": 1.26}, {"member": "Na", "r²SCAN": 2.32}, {"member": "Mg", "r²SCAN": 1.98}, {"member": "Si", "r²SCAN": 1.64}, {"member": "P", "r²SCAN": 1.52}, {"member": "K", "r²SCAN": 2.63}, {"member": "Ca", "r²SCAN": 2.32}, {"member": "Cr", "r²SCAN": 1.85}, {"member": "Cu", "r²SCAN": 1.91}, {"member": "Zn", "r²SCAN": 1.94}, {"member": "Ga", "r²SCAN": 1.88}, {"member": "Y", "r²SCAN": 2.21}, {"member": "Nb", "r²SCAN": 1.83}, {"member": "Mo", "r²SCAN": 1.68}, {"member": "Ru", "r²SCAN": 1.82}, {"member": "Ag", "r²SCAN": 2.39}, {"member": "Cd", "r²SCAN": 2.27}, {"member": "In", "r²SCAN": 2.14}, {"member": "Sn", "r²SCAN": 2.04}, {"member": "La", "r²SCAN": 2.42}, {"member": "Er", "note": "Its 4f electrons are held in the core.", "r²SCAN": 2.14}, {"member": "Hf", "r²SCAN": 1.96}, {"member": "Ir", "r²SCAN": 1.94}, {"member": "Au", "r²SCAN": 1.99}, {"member": "Pb", "r²SCAN": 2.4}]}]}